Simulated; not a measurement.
{"formula": "TaNiSe2", "space_group": "P2_1/c", "property": "electric field gradients and quadrupole couplings", "method": {"name": "r²SCAN+rVV10", "program": "our DFT code", "known_error": "In our tests on 74 crystals, 83 quadrupole couplings of various elements lay typically 10% from the measured ones, and within 25% four times in five, though small ones can be far off."}, "notes": ["The gradients are for atoms at rest. Vzz is the tensor's principal value of largest size. A coupling is the size of eQVzz/h, for the isotope's tabulated quadrupole moment Q (Stone, IAEA, INDC(NDS)-0833, 2021). A site's number counts its element's sites in the structure's order.", "Spin–orbit coupling is left out, which can move the gradients at and beside Ta. In our tests it moved some heavy elements' by next to nothing, and Bi's in Bi₂Se₃ by over half.", "The gradient at Ni is less sure than the known error says. In our repeats of gradients over 0.3 × 10²¹ V/m² that passed our other checks, our DFT code's and VASP's sizes differed by over a quarter at 17 of 48 sites of Ni and 12 of 44 of Ir, against 4% of all others."], "caution": "Some of these results are doubtful; see the notes after them.", "values": {"sites": {"Ni": {"Vzz_1e21_V_per_m2": 2.73, "asymmetry": 0.8, "Vzz_axis": "at 90° to its shortest bond (to Se)", "isotope": "61Ni", "quadrupole_coupling_size_MHz": 10.7, "highest_NQR_line_MHz": 5.89}, "Ta": {"Vzz_1e21_V_per_m2": 22.0, "asymmetry": 0.43, "isotope": "181Ta", "quadrupole_coupling_size_MHz": 1683, "highest_NQR_line_MHz": 354}, "Se1": {"Vzz_1e21_V_per_m2": 13.9, "asymmetry": 0.16}, "Se2": {"Vzz_1e21_V_per_m2": 12.4, "asymmetry": 0.9}}}, "structure": {"cell": {"a": 7.77, "b": 6.018, "c": 7.674, "beta": 120.72}, "sites": [["Ni", "4e", 0.1298, 0.1412, 0.067], ["Ta", "4e", 0.0198, 0.5182, 0.2072], ["Se", "4e", 0.2179, 0.7485, 0.0848], ["Se", "4e", 0.316, 0.2477, 0.4123]], "relaxed_in": "r²SCAN+rVV10", "starting_structure": "a calculated one from the Alexandria database"}, "ground_state": {"method": "r²SCAN+rVV10", "program": "our DFT code", "energy_above_hull_meV_per_atom": 75, "magnetic_order": "none"}, "notes_on_the_results": {"notes": ["By Löwdin's projections, Ni's d orbitals hold 8.88 electrons, and dxy + dx²−y² − (dxz + dyz)/2 − dz² is 0.00, with z along the axis of Vzz. These counts move charge from anions to cations, so they compare only between sites with like neighbours, and to about 0.03 electron. A positive imbalance makes Vzz more positive, but uneven p orbitals, which aren't counted, often outweigh it.", "At Ta, Se1 and Se2, a coarser mesh of k-points may change the gradient by up to a quarter, or by 0.04 × 10²¹ V/m² where it is small.", "Where the asymmetry is near 1, Vzz's sign and axis say little."]}, "run_times": {"this_property": ["Our DFT code, r²SCAN+rVV10 single point with electric field gradients, 2 runs (16 atoms): 41 s (648 k-points) and 43 s (300 k-points) on 16 vCPUs (Intel Xeon).", "Our DFT code, r²SCAN+rVV10 single point (16 atoms, 300 k-points): 67 s on 16 vCPUs (Intel Xeon).", "Together these used 40 vCPU-minutes."]}}